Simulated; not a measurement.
{"formula": "ScCoNiGa", "space_group": "F-43m", "property": "magnetocrystalline anisotropy and orbital moments", "method": {"name": "r²SCAN with spin–orbit coupling, in the projected form, by second variation, summed by tetrahedra", "program": "dft", "known_error": "On 20 ferromagnetic metals in our tests, given their measured structures and orders, it had the measured easy direction for 16 and the anisotropy constant within a factor of two for 10, but another order can reverse its sign. r²SCAN has no unique form for spins that can tilt. On 60 random magnets with small cells, in the DFT code but with smearing, older PAW data and coarser k-meshes, the spin–orbit part in its multicollinear form, which we trust less, differed from the projected form's by a median of 21%, and had the other sign for 6. In the projected form, second variation came within 10% of self-consistent runs for 56 of the 58 of those that had both."}, "notes": ["The anisotropy is for 0 K, and includes the dipolar energy. We haven't tested the orbital moments against measurements.", "The remaining notes are on the crystal's structure and ground state.", "r²SCAN puts the magnetic metals Cr, Fe and Co too low in energy beside many of their compounds, so one that has been made can seem unstable, most of all where that element is among its competing phases.", "r²SCAN can give a metal moments that are too large, or that the real one lacks, and can choose the wrong order."], "caution": "The crystal's structure or ground state is in some doubt; see the notes after the results.", "structure": {"cell": {"a": 6}, "sites": [["Sc", "4a", 0, 0, 0], ["Co", "4c", 0.25, 0.25, 0.25], ["Ni", "4d", 0.75, 0.75, 0.75], ["Ga", "4b", 0.5, 0.5, 0.5]], "relaxed_in": "r²SCAN", "starting_structure": "a calculated one from the Open Quantum Materials Database"}, "values": {"anisotropy_constant_MJ_per_m3": -0.22, "anisotropy_energy_meV_per_magnetic_atom": -0.074, "easy_plane_at_right_angles_to": "c", "direction_is_clear_of_the_k_point_error": true, "orbital_moments_μB": {"spins along c": {"Co": 0.051, "Ni": 0.019}, "spins along a": {"Co": 0.053, "Ni": 0.009}}}, "ground_state": {"method": "r²SCAN", "program": "dft", "energy_above_hull_meV_per_atom": 22, "magnetic_order": "antiferromagnetic"}, "notes_on_the_results": {"notes": ["In the calculated order, spins are opposed in 2/3 of the Co–Co pairs at 4.24 Å and in none at 6.00 Å. The real crystal's pattern can be another.", "Spin–orbit coupling is added to the collinear state by second variation. In r²SCAN the spin moments within atomic spheres are Co ±1.43, Ni ±0.20 μB.", "The spins lie in the plane at right angles to c. Along c they cost 0.074 meV per magnetic atom more, so K = −0.220 MJ/m³, to within about 0.009 from the k-points and how they are summed. The order has less symmetry than the crystal, and this is for the domain whose spins are reversed by the shortest step along [011] and kept by that along [110].", "In meV per magnetic atom, the energy along a less that along c is made of −0.062 from spin–orbit coupling in second variation with smearing, −0.003 from removing the smearing and −0.009 from the dipolar fields between the atoms (without a sample's shape). Half the change in each element's spin–orbit energy is Sc +0.005, Co −0.051, Ni −0.022, Ga +0.006. That splits what two elements cause together equally between them, and would add up to the first part if second order were exact.", "Orbital moments are means over a site's atoms, projected on orthogonalised (Löwdin) atomic orbitals, in second variation, and positive where parallel to the atom's spin.", "The dipolar part is summed over the spin density of the run without spin–orbit coupling. It leaves out each atom's field on itself, taking an atom to be all the points that lie nearest to it.", "In its projected form, r²SCAN sees the spin density only along the direction that is being tested, so a tilt of the spins away from that direction has no exchange field.", "The finest k-mesh has 3,456 points. The directions' energies are summed on it by tetrahedra, which have no smearing but converge more slowly with the k-mesh. The density, the spin and orbital moments and the elements' shares have a Gaussian smearing of 0.1 eV. The PAW data and the cutoff, of 561 eV, are the defaults of the DFT code.", "The remaining notes are on the crystal's structure and ground state.", "In its magnetic order, a distortion strains the crystal by up to 0.3%, which is averaged out in the structure that is given."]}, "run_times": {"this_property": ["r²SCAN single point (8 atoms, 432 k-points, spin-polarised): 42 s on 4 vCPUs (Intel Xeon).", "NumPy and SciPy, dipolar sum over the spin density: 5 s on 4 vCPUs (Intel Xeon).", "r²SCAN single point with force-theorem magnetic anisotropy, continued from the converged state (8 atoms, 432 k-points, 3,456-point k-mesh for the non-self-consistent bands, spin-polarised): 6.7 min on 4 vCPUs (Intel Xeon).", "Together these used 30 vCPU-minutes."]}}